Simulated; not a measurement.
{"formula": "Ru2VGe", "space_group": "Fm-3m", "property": "relaxed structure and ground state", "method": {"name": "LDA", "program": "dft", "in_general": "The crystal is relaxed with density functional theory in a plane-wave PAW code, using LDA, the local density approximation, with spin. DFT starts from a learned potential's guess (PET-MAD or PET-OMat) where that lies near the starting structure, and from the starting structure too where the guess goes far. A few collinear magnetic orders are tried wherever a moment survives, and the relaxation keeps the starting symmetry unless such an order lowers it. All this is at 0 K, for perfectly ordered crystals, without zero-point energy, spin–orbit coupling, a Hubbard U or long-range dispersion forces.", "caveats": ["Its PAW files were made for PBE, and in tests two programs' LDA formation energies typically differed by 0.01 eV per atom, and by 0.02 in oxides."]}, "values": {"volume_Å3_per_atom": 12.89, "density_g_per_cm3": 10.49, "formation_energy_eV_per_atom": -0.352, "band_gap_eV": 0.0, "magnetic_order": "antiferromagnetic", "net_spin_moment_μB_per_formula_unit": 0.0, "largest_atomic_spin_moment_μB": 0.74}, "structure": {"cell": {"a": 5.909}, "sites": [["Ru", "8c", 0.25, 0.25, 0.25], ["V", "4a", 0, 0, 0], ["Ge", "4b", 0.5, 0.5, 0.5]], "relaxed_in": "LDA", "starting_structure": "a calculated one from the Materials Project", "before_relaxation": {"space_group": "Fm-3m", "cell": {"a": 5.99}, "sites": [["Ru", "8c", 0.25, 0.25, 0.25], ["V", "4a", 0, 0, 0], ["Ge", "4b", 0.5, 0.5, 0.5]]}}, "notes_on_the_results": {"notes": ["Relaxed Ru₂VGe: space group Fm-3m, 4 atoms in the primitive cell, 12.89 Å³ per atom, 10.49 g/cm³", "Neighbours: Ru has 4 V at 2.56 Å, 4 Ge at 2.56 Å and 6 Ru at 2.95 Å. V has 8 Ru at 2.56 Å and 6 Ge at 2.95 Å. Ge has 8 Ru at 2.56 Å and 6 V at 2.95 Å.", "Formation energy: −0.352 eV per atom, from hcp Ru (space group P6_3/mmc), bcc V (space group Im-3m) and Ge (space group Fd-3m).", "Magnetism: antiferromagnetic, with no net moment. Spins are opposed in 2/3 of the V–V pairs at 4.18 Å and in none at 5.91 Å. The spins form alternating (100) layers, 3.0 Å apart. The moments within atomic spheres, whose radii are about 0.4 of each atom's shortest bond and so grow with it, are V ±0.74 μB.", "This is the lowest state found from five collinear starts. On the structure relaxed from parallel spins, rougher runs with fewer k-points give the states these energies in meV per V, by the share of V–V pairs that are opposed: this order (2/3 at 4.18 Å and none at 5.91 Å), −6.9; parallel, 0; half at 4.18 Å and all at 5.91 Å, +6.5; 2/3 at 4.18 Å and 1/3 at 5.91 Å, +6.9. With each relaxed and with the full k-points, this state lies 8.8 meV per V below parallel spins. The list leaves out the state without moments, which lies at +31.", "Band gap (LDA): none, so it is a metal. The density of states at the Fermi level, averaged over about 0.1 eV, is 0.63 per eV per atom."]}, "run_times": {"this_calculation": ["The learned potential PET-OMat, first guess at the structure, which DFT may not use (4 atoms): 8 s on 4 vCPUs (Intel Xeon).", "LDA single point, 9 runs: from 3 s (4 atoms, 6×6×6 k-mesh, spin-polarised) to 21 s (8 atoms, 2,048 k-points, spin-polarised) on 4 vCPUs (AMD EPYC), summing to 68 s.", "LDA relaxation, 2 runs (4 atoms, spin-polarised, 4 steps): 5 s (9×9×9 k-mesh) and 10 s (16×16×16 k-mesh) on 4 vCPUs (AMD EPYC).", "LDA relaxation (8 atoms, 2,048 k-points, spin-polarised, 4 steps): 25 s on 16 vCPUs (AMD EPYC).", "LDA single point with band energies (8 atoms, 2,048 k-points, bands at 207 k-points, spin-polarised): 12 s on 16 vCPUs (AMD EPYC).", "Together these used 16 vCPU-minutes."]}}